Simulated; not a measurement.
{"formula": "K2AgAs", "space_group": "Cmcm", "property": "phonon spectrum", "method": {"name": "harmonic phonons by finite displacements in r²SCAN+rVV10", "program": "The DFT code for the forces and phonopy 4.13 for the interpolation, with our own scripts for the force constants and sums", "known_error": "In our tests of r²SCAN on insulators without moments, the highest optical frequency at Γ, without any longitudinal shift, was typically 1.3% from the measured one (91 crystals) and the entropy at 298 K 1.2% (62), with nine in ten within about 6 and 4%, but one soft polar mode was 30% too low."}, "notes": ["The force constants are from frozen waves at 6 distinct wavevectors, on a superlattice that is at least 11 Å across.", "The LO–TO splitting is from Born charges and ε∞ found by perturbation theory with r²SCAN.", "The optical frequencies at Γ are without the shift of the longitudinal modes.", "The sums over the modes are given whether or not the crystal survives to each temperature, and leave out anharmonicity and thermal expansion.", "An instability between the calculated wavevectors could be missed, as could a weak one to a uniform strain.", "The Debye temperature is that of a Debye spectrum with the same mean frequency, and can lie far from the usual one, which rests on the sound waves.", "Wavevectors q are in the reciprocal axes of the conventional cell.", "The remaining notes are on the crystal's structure and ground state.", "The gap in r²SCAN+rVV10 is typically 20 to 30% too narrow, by our tests."], "caution": "Some of these results are doubtful; see the notes after them.", "structure": {"cell": {"a": 9.894, "b": 7.873, "c": 5.949}, "sites": [["K", "8g", 0.1713, 0.3577, 0.25], ["Ag", "4a", 0, 0, 0], ["As", "4c", 0, 0.7391, 0.25]], "relaxed_in": "r²SCAN+rVV10", "starting_structure": "a measured one from the Crystallography Open Database"}, "values": {"has_imaginary_modes": false, "highest_frequency_cm-1": 241, "optical_frequencies_at_gamma_cm-1": [67, 72, 76, 79, 87, 93, 95, 96, 98, 98, 99, 114, 126, 128, 132, 136, 144, 151, 186, 189, 228], "highest_longitudinal_frequency_at_gamma_cm-1": 241, "frequencies_at_zone_boundary_cm-1": {"q = (1, 0, 0)": [38, 38, 44, 64, 66, 66, 74, 78, 85, 96, 98, 104, 104, 114, 122, 122, 125, 128, 138, 147, 160, 186, 190, 227], "q = (0, 0, 1/2)": [42, 42, 61, 61, 70, 70, 75, 75, 81, 81, 93, 93, 111, 111, 114, 114, 140, 140, 141, 141, 163, 163, 219, 219], "q = (1/2, 1/2, 0)": [43, 47, 59, 66, 69, 73, 77, 81, 84, 89, 94, 95, 103, 108, 114, 120, 126, 128, 144, 147, 155, 187, 191, 235], "q = (1/2, 1/2, 1/2)": [55, 55, 57, 57, 70, 70, 78, 78, 87, 87, 89, 89, 100, 100, 113, 113, 134, 134, 150, 150, 165, 165, 214, 214], "q = (1, 0, 1/2)": [61, 61, 67, 67, 71, 71, 74, 74, 85, 85, 88, 88, 102, 102, 126, 126, 127, 127, 146, 146, 159, 159, 216, 216]}, "dispersion_cm-1": {"(ζ, 0, 0)": {"ζ = 0": [0, 0, 0, 67, 72, 76, 80, 87, 93, 95, 96, 98, 98, 99, 117, 126, 128, 132, 144, 151, 163, 186, 189, 228], "ζ = 1/4*": [11, 12, 31, 67, 76, 78, 84, 84, 85, 96, 96, 99, 99, 99, 119, 119, 126, 137, 140, 150, 165, 186, 189, 228], "ζ = 1/2*": [23, 24, 52, 66, 70, 74, 80, 85, 91, 95, 97, 98, 98, 102, 116, 120, 125, 127, 143, 149, 167, 186, 190, 227], "ζ = 3/4*": [33, 34, 53, 61, 66, 69, 78, 78, 87, 96, 98, 104, 106, 110, 115, 118, 124, 128, 142, 147, 164, 185, 190, 227], "ζ = 1": [38, 38, 44, 64, 66, 66, 74, 78, 85, 96, 98, 104, 104, 114, 122, 122, 125, 128, 138, 147, 160, 186, 190, 227]}, "(0, ζ, 0)": {"ζ = 0": [0, 0, 0, 67, 72, 76, 79, 87, 93, 96, 98, 98, 99, 114, 120, 126, 128, 133, 136, 144, 151, 186, 189, 241], "ζ = 1/4*": [1, 25, 37, 67, 69, 76, 78, 84, 86, 92, 95, 105, 110, 110, 112, 125, 127, 134, 137, 148, 148, 187, 190, 239], "ζ = 1/2*": [21, 43, 58, 65, 66, 75, 75, 76, 80, 92, 98, 100, 105, 113, 120, 122, 126, 135, 137, 144, 150, 188, 191, 236], "ζ = 3/4*": [37, 43, 48, 64, 65, 69, 73, 79, 85, 91, 96, 103, 108, 116, 120, 121, 126, 129, 138, 145, 156, 186, 191, 230], "ζ = 1": [38, 38, 44, 64, 66, 66, 74, 78, 85, 96, 98, 104, 104, 114, 122, 122, 125, 128, 138, 147, 160, 186, 190, 227]}, "(0, 0, ζ)": {"ζ = 0": [0, 0, 0, 67, 72, 76, 79, 93, 95, 96, 98, 98, 99, 99, 114, 126, 128, 132, 136, 144, 151, 186, 205, 228], "ζ = 1/8*": [11, 17, 23, 64, 74, 76, 78, 89, 93, 95, 96, 97, 100, 100, 115, 128, 131, 133, 136, 144, 149, 184, 207, 227], "ζ = 1/4*": [22, 34, 45, 59, 74, 75, 76, 81, 88, 89, 95, 95, 101, 103, 116, 129, 135, 137, 138, 144, 149, 178, 211, 225], "ζ = 3/8*": [32, 49, 51, 62, 69, 71, 74, 79, 83, 84, 93, 94, 105, 107, 114, 124, 138, 139, 140, 142, 155, 171, 215, 222], "ζ = 1/2": [42, 42, 61, 61, 70, 70, 75, 75, 81, 81, 93, 93, 111, 111, 114, 114, 140, 140, 141, 141, 163, 163, 219, 219]}}, "density_of_states": {"bin_width_cm-1": 20, "percent_of_modes": [0, 3, 9, 20, 18, 14, 12, 11, 3, 3, 3, 3]}, "mean_frequency_cm-1": 109, "mean_frequency_by_element_cm-1": {"K": 107, "Ag": 93, "As": 130}, "debye_temperature_of_the_mean_frequency_K": 210, "widest_gap_cm-1": 0, "zero_point_energy_meV_per_atom": 20.3, "vibrational_free_energy_meV_per_atom": {"50 K": 19, "100 K": 12, "200 K": -16, "298 K": -56, "600 K": -223, "1000 K": -504}, "vibrational_entropy_J_per_K_mol_atoms": {"50 K": 7.3, "100 K": 18.8, "200 K": 34.2, "298 K": 43.7, "600 K": 60.9, "1000 K": 73.6}, "isochoric_heat_capacity_J_per_K_mol_atoms": {"50 K": 12.5, "100 K": 20.1, "200 K": 23.5, "298 K": 24.3, "600 K": 24.8, "1000 K": 24.9}, "isochoric_specific_heat_at_298_K_J_per_g_K": 0.372, "mean_on_site_force_constant_N_per_m": {"K": 28, "Ag": 76, "As": 89}, "rms_displacement_along_one_axis_at_298_K_Å": null, "rms_displacement_along_one_axis_at_0_K_Å": null, "rms_displacement_by_axis_at_298_K_Å": null}, "ground_state": {"method": "r²SCAN+rVV10", "program": "dft", "energy_above_hull_meV_per_atom": 0, "magnetic_order": "none"}, "notes_on_the_results": {"notes": ["No mode is imaginary at the wavevectors that were calculated. Between them the interpolation dips to 4i cm⁻¹ in a few modes, which is probably its own error.", "The zone's boundary is listed only where a wave doubles the cell. The softest mode there has 60% of its kinetic energy on Ag and 31% on As, and moves the atoms mostly along c. Ag moves furthest.", "The spectrum has no gap wider than 6 cm⁻¹.", "The displacements are unsettled and may be far off, and the sums at 50 to 200 K are less sure than the rest, since they rest on the longest waves, which the interpolation makes too soft.", "The dispersion's lines are in the reciprocal axes of the conventional cell, and run from Γ up to the wave that doubles the primitive cell. A point with * is interpolated, which is least sure for the lowest branches, and can make a real mode imaginary. At ζ = 0 the longitudinal modes have their shift for that direction. Here the interpolation may well make the lowest modes too soft.", "The remaining notes are on the crystal's structure and ground state.", "The crystal's relaxation began in space group C222_1 with 8 atoms in the primitive cell, and ended within 0.03 Å of the higher symmetry of space group Cmcm."]}, "run_times": {"this_property": ["r²SCAN+rVV10 single point (8 atoms, 128 k-points): 13 s on 4 vCPUs (AMD EPYC).", "r²SCAN+rVV10 single point, 38 runs: from 8 s (8 atoms, 128 k-points) to 29 s (16 atoms, 64 k-points) on 16 vCPUs, summing to 12 min.", "r²SCAN DFPT permittivity and Born charges with their ground state (8 atoms, 72 k-points, 480-point k-mesh for the density and further k-points of its own for the field's response): 56 s on 16 vCPUs (AMD EPYC).", "phonopy, phonon spectrum and thermal properties from given force constants (8 atoms): 2 s on 4 vCPUs (Intel Xeon).", "phonopy, phonon density of states from given force constants (8 atoms): 2 s on 4 vCPUs (Intel Xeon).", "phonopy, phonon dispersion from given force constants (8 atoms): 2 s on 4 vCPUs (Intel Xeon).", "Together these used 3.4 vCPU-hours."]}}